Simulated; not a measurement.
{"formula": "Mg3Bi2", "space_group": "R-3c", "property": "band gap", "method": {"name": "HSE06, without phonons or spin–orbit coupling, but for the values that name the coupling", "program": "dft", "known_error": "In our tests HSE06 closed several narrow gaps, of up to 0.3 eV, and an optical one of 0.75 eV. A zero can also be false where the real crystal has a lower symmetry."}, "caution": "The crystal's structure or ground state is in some doubt; see the notes after the results.", "values": {"band_gap_eV": 0.0, "band_gap_with_spin_orbit_eV": 0.0}, "measured": ["Measured on Mg3Bi2 (amorphous): optical gap 0.42 eV (film, annealed at 200 K, 40.4 at.% Bi, optical absorption).", "Measured on Mg3Bi2 (amorphous): optical gap 0.26 eV (film, 85 K, as deposited, unannealed, optical absorption)."], "structure": {"cell": {"a": 7.505, "c": 17.535}, "sites": [["Mg", "18e", 0.2556, 0, 0.25], ["Bi", "12c", 0, 0, 0.1172]], "relaxed_in": "r²SCAN+rVV10", "starting_structure": "a calculated one from the Alexandria database"}, "ground_state": {"method": "r²SCAN+rVV10", "program": "dft", "energy_above_hull_meV_per_atom": 38, "band_gap_eV": 0.0, "band_gap_with_spin_orbit_eV": 0.0, "magnetic_order": "none"}, "notes_on_the_results": {"notes": ["The bands touch, cross or nearly do, so any gap is under 0.05 eV.", "The band edges aren't followed once the gap has closed, so how far the bands overlap or have crossed is unknown.", "When HSE06 is made self-consistent with spin–orbit coupling, any gap is still under 0.05 eV.", "The remaining notes are on the crystal's structure and ground state.", "The crystal lies 38 meV per atom above another structure of this formula, one from the Materials Project in space group P-3m1.", "The ground state's bands, in r²SCAN+rVV10, touch or overlap only slightly, and that functional can close a real gap.", "Spin–orbit coupling takes the ground state's density of states at the Fermi level from 0.02 to 0.07 per eV per atom."]}, "run_times": {"this_property": ["HSE06 single point with band energies, 4 runs (10 atoms, 4×4×4 k-mesh): from 23 s (bands at 4 k-points) to 35 s (bands at 3 k-points) on 16 vCPUs (AMD EPYC), summing to 2.0 min.", "HSE06+SOC single point with band energies (10 atoms, 4×4×4 k-mesh, bands at 2 k-points): 3.5 min on 32 vCPUs (AMD EPYC).", "Together these used 2.4 vCPU-hours."]}}